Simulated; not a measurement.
{"formula": "LaScS3", "space_group": "Pnma", "property": "electric field gradients and quadrupole couplings", "method": {"name": "r²SCAN", "program": "dft", "known_error": "In our tests on 74 crystals, 83 quadrupole couplings of various elements lay typically 10% from the measured ones, and within 25% four times in five, though small ones can be far off."}, "notes": ["The gradients are for atoms at rest. Vzz is the tensor's principal value of largest size. A coupling is the size of eQVzz/h, for the isotope's tabulated quadrupole moment Q (Stone, IAEA, INDC(NDS)-0833, 2021). A site's number counts its element's sites in the structure's order.", "The remaining notes are on the crystal's structure and ground state.", "The gap in r²SCAN is typically 20 to 30% too narrow, by our tests."], "values": {"sites": {"La": {"Vzz_1e21_V_per_m2": -8.79, "asymmetry": 0.19, "isotope": "139La", "quadrupole_coupling_size_MHz": 43.8, "highest_NQR_line_MHz": 9.35}, "Sc": {"Vzz_1e21_V_per_m2": 1.5, "asymmetry": 0.24, "Vzz_axis": "at 89° to its shortest bond (to S)", "isotope": "45Sc", "quadrupole_coupling_size_MHz": 7.97, "highest_NQR_line_MHz": 1.7}, "S1": {"Vzz_1e21_V_per_m2": -1.49, "asymmetry": 0.1, "isotope": "33S", "quadrupole_coupling_size_MHz": 2.5, "highest_NQR_line_MHz": 1.25}, "S2": {"Vzz_1e21_V_per_m2": -2.76, "asymmetry": 0.22, "isotope": "33S", "quadrupole_coupling_size_MHz": 4.63, "highest_NQR_line_MHz": 2.33}}}, "structure": {"cell": {"a": 7.205, "b": 9.639, "c": 6.588}, "sites": [["La", "4c", 0.0929, 0.25, 0.4677], ["Sc", "4a", 0, 0, 0], ["S", "4c", 0.468, 0.25, 0.6172], ["S", "8d", 0.1897, 0.558, 0.6825]], "relaxed_in": "r²SCAN", "starting_structure": "a calculated one from the Materials Project"}, "ground_state": {"method": "r²SCAN", "program": "dft", "energy_above_hull_meV_per_atom": 0, "magnetic_order": "none"}, "run_times": {"this_property": ["r²SCAN single point with electric field gradients (20 atoms, 90 k-points): 19 s on 4 vCPUs (AMD EPYC)."]}}